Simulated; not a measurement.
{"formula": "Cs2KAu3Bi2", "space_group": "R-3m", "property": "relaxed structure and formation energy", "method": {"name": "r²SCAN+rVV10", "program": "dft"}, "notes": ["A learned potential took the relaxation's first steps, and DFT finished it. No distortion of lower symmetry was looked for, except any that an order of spins or orbitals brings, so the crystal may be unstable against one.", "The values with spin–orbit coupling rest on a further run, with no atom moved. All the others leave it out. In our tests on four compounds of Pb, formation energies lay 0.12 eV per atom below measured enthalpies on average without the coupling, and 0.03 below with it.", "The hull is built from a list of measured and predicted phases of these elements, in the same method. Most of those were relaxed by a learned potential and then loosely by DFT, which in a few left the potential's cell as it was.", "In our tests the cohesive energies of 22 transition metals missed by 0.4 eV per atom on average, and a compound carries its elements' errors in proportion.", "Without spin–orbit coupling, which lowers free atoms of Tl, Pb, Bi and Po, the cohesive energy is too high.", "The formation energy is relative to bcc Cs, bcc K, fcc Au and rhombohedral Bi.", "Our list of phases has no other structure of this formula, so none was compared.", "Without spin–orbit coupling, the gap in r²SCAN+rVV10 of a compound of Pb, Bi or Po can be far wider than the real one, as it is in PbTe and Bi₂Te₃.", "With spin–orbit coupling a gap in r²SCAN+rVV10 is usually too narrow, so it needn't be nearer the real one than the gap without."], "values": {"formation_energy_eV_per_atom": -0.385, "energy_above_hull_meV_per_atom": 58, "cohesive_energy_eV_per_atom": 2.76, "band_gap_eV": 1.26, "gap_is_direct": false, "least_direct_gap_eV": 1.62, "density_g_per_cm3": 7.65, "volume_Å3_per_atom": 35.65, "magnetic_order": "none", "formation_energy_with_spin_orbit_eV_per_atom": -0.35, "band_gap_with_spin_orbit_eV": 1.07, "least_direct_gap_with_spin_orbit_eV": 1.47, "dimensions_of_bonding": 3, "is_polar": false, "nearest_neighbours_Å": {"Au–Bi": 2.75, "Cs–Cs": 3.62, "K–Au": 4.21}, "neighbours": {"Cs": "1 Cs at 3.62 Å, 4 Bi (1 at 3.71 and 3 at 3.83 Å), 6 Au at 3.78 Å and 3 K at 4.29 Å", "K": "6 Au at 4.21 Å, 6 Bi at 4.22 Å and 6 Cs at 4.29 Å", "Au": "2 Bi at 2.75 Å (180° apart), 4 Au at 3.31 Å, 4 Cs at 3.78 Å and 2 K at 4.21 Å", "Bi": "3 Au at 2.75 Å, 4 Cs (1 at 3.71 and 3 at 3.83 Å) and 3 K at 4.22 Å"}, "lowest_mixture_of_other_formulas": [{"formula": "Cs3Au3Bi2", "space_group": "R-3m", "share_of_atoms": 0.5, "formation_energy_eV_per_atom": -0.449, "structure_is_from": "OQMD"}, {"formula": "CsK2Au3Bi2", "space_group": "R-3m", "share_of_atoms": 0.5, "formation_energy_eV_per_atom": -0.436, "structure_is_from": "OQMD"}], "energy_above_that_mixture_meV_per_atom": 58}, "structure": {"cell": {"a": 6.628, "c": 22.49}, "sites": [["Cs", "6c", 0, 0, 0.4196], ["K", "3a", 0, 0, 0], ["Au", "9d", 0.5, 0, 0.5], ["Bi", "6c", 0, 0, 0.2545]], "relaxed_in": "r²SCAN+rVV10", "before_relaxation": {"source": "a calculated one from the Open Quantum Materials Database", "space_group": "R-3m", "cell": {"a": 6.862, "c": 22.721}, "sites": [["Cs", "6c", 0, 0, 0.4189], ["K", "3a", 0, 0, 0], ["Au", "9d", 0.5, 0, 0.5], ["Bi", "6c", 0, 0, 0.2528]]}}, "notes_on_the_results": {"notes": ["No moments survive from a start with parallel spins.", "The band gap is indirect, from a point near k = (0.22, 0.39, 1) to the zone-boundary point k = (0, 0, 1.5). The least direct gap lies at a point near k = (0.07, 0.46, 1). Here k is in the reciprocal axes of the conventional cell."], "on_the_method": {"known_error": "On compounds with a large volume per atom in our tests, it missed measured formation enthalpies by 0.06 eV per atom and volumes by 1.7% on average. Its competing phases and elements may have used any of our builds. Put on one zero, their energies agreed within 0.13 meV per atom in nine of ten, but about one magnetic run in fifty ended in another state."}}, "run_times": {"relaxation_and_ground_state": ["The learned potential PET-MAD, first guess at the structure, which DFT may not use (8 atoms): 12 s on 4 vCPUs (Intel Xeon).", "r²SCAN+rVV10 single point, 2 runs (8 atoms): 9 s (25 k-points) and 17 s (36 k-points, spin-polarised) on 4 vCPUs (Intel Xeon).", "r²SCAN+rVV10 relaxation (8 atoms, 36 k-points, 6 steps): 14 s on 4 vCPUs (Intel Xeon).", "r²SCAN+rVV10 relaxation (8 atoms, 196 k-points, 5 steps): 15 s on 16 vCPUs (Intel Xeon).", "r²SCAN+rVV10 single point with band energies, 3 runs (8 atoms, 36 k-points): from 10 s (bands at 30 k-points) to 14 s (bands at 32 k-points) on 4 vCPUs (Intel Xeon), summing to 38 s.", "r²SCAN+rVV10+SOC single point with band energies, 2 runs (8 atoms, 25 k-points): 8 s (bands at 10 k-points) and 15 s (with a search for the band edges over many further k-points) on 16 vCPUs (Intel Xeon).", "Together these used 16 vCPU-minutes."]}}